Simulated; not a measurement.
{"formula": "KLiSb2Cl8", "space_group": "P-1", "property": "relaxed structure and formation energy", "method": {"name": "r²SCAN+rVV10", "program": "dft"}, "notes": ["The values with spin–orbit coupling rest on a further run, with no atom moved. All the others leave it out.", "The hull is built from a list of measured and predicted phases of these elements, in the same method. Most of those were relaxed by a learned potential and then loosely by DFT, which in a few left the potential's cell as it was.", "A label such as Cl1 counts that element's sites, in the structure's order.", "The formation energy is relative to bcc K, bcc Li, rhombohedral Sb and Cl₂ molecules.", "Our list of phases has no other structure of this formula, so none was compared.", "The gap of a halide in r²SCAN+rVV10 is typically 25 to 35% too narrow, by our tests."], "values": {"formation_energy_eV_per_atom": -1.425, "energy_above_hull_meV_per_atom": 58, "cohesive_energy_eV_per_atom": 2.98, "band_gap_eV": 3.35, "gap_is_direct": false, "least_direct_gap_eV": 3.51, "density_g_per_cm3": 2.81, "volume_Å3_per_atom": 28.22, "magnetic_order": "none", "formation_energy_with_spin_orbit_eV_per_atom": -1.419, "band_gap_with_spin_orbit_eV": 3.29, "least_direct_gap_with_spin_orbit_eV": 3.44, "dimensions_of_bonding": 3, "is_polar": false, "nearest_neighbours_Å": {"Sb–Cl": 2.42, "Li–Cl": 2.47, "K–Cl": 3.04}, "neighbours": {"K": "6 Cl (2 at 3.04, 2 at 3.07 and 2 at 3.10 Å)", "Li": "6 Cl (2 at 2.47, 2 at 2.64 and 2 at 2.82 Å) [LiCl₆ octahedron, uneven bonds, angles 83 to 97°]", "Sb": "5 Cl (4 at 2.42 to 2.63 and 1 at 3.08 Å) [1 more Cl at 3.36 Å]", "Cl1 and Cl2": "1 Li at 2.47 to 2.64 Å, 1 Sb at 2.57 to 2.63 Å and 1 K at 3.04 to 3.07 Å", "Cl3": "2 Sb at 2.42 and 3.08 Å and 1 Li at 2.82 Å", "Cl4": "1 Sb at 2.44 Å and 1 K at 3.10 Å"}, "lowest_mixture_of_other_formulas": [{"formula": "SbCl3", "space_group": "Pnma", "share_of_atoms": 0.5, "formation_energy_eV_per_atom": -1.099, "structure_is_from": "the Materials Project"}, {"formula": "K2SbCl5", "space_group": "P2_1/c", "share_of_atoms": 0.333, "formation_energy_eV_per_atom": -1.736, "structure_is_from": "the Materials Project"}, {"formula": "LiCl", "space_group": "Fm-3m", "share_of_atoms": 0.167, "formation_energy_eV_per_atom": -2.126, "structure_is_from": "the Materials Project"}], "energy_above_that_mixture_meV_per_atom": 58}, "structure": {"cell": {"a": 5.96, "b": 6.43, "c": 8.876, "alpha": 92.75, "beta": 91.57, "gamma": 85.57}, "sites": [["K", "1a", 0, 0, 0], ["Li", "1b", 0, 0, 0.5], ["Sb", "2i", 0.496, 0.4943, 0.7346], ["Cl", "2i", 0.2078, 0.8226, 0.7083], ["Cl", "2i", 0.2708, 0.8594, 0.281], ["Cl", "2i", 0.2647, 0.3447, 0.535], ["Cl", "2i", 0.2605, 0.3814, 0.9312]], "relaxed_in": "r²SCAN+rVV10", "before_relaxation": {"source": "a calculated one from the Alexandria database", "space_group": "P-1", "cell": {"a": 6.536, "b": 6.86, "c": 8.895, "alpha": 87.76, "beta": 87.98, "gamma": 80.34}, "sites": [["K", "1a", 0, 0, 0], ["Li", "1b", 0, 0, 0.5], ["Sb", "2i", 0.4823, 0.483, 0.7337], ["Cl", "2i", 0.1859, 0.7974, 0.7106], ["Cl", "2i", 0.2443, 0.842, 0.2843], ["Cl", "2i", 0.2935, 0.3436, 0.5453], ["Cl", "2i", 0.2998, 0.3484, 0.9504]]}}, "notes_on_the_results": {"notes": ["DFT reaches this structure both by itself and after a learned potential has taken the relaxation's first steps. No distortion of lower symmetry was looked for, except any that an order of spins or orbitals brings, so the crystal may be unstable against one.", "Through its 6 Cl, Li shares corners with 8 Sb. Through its 5 Cl, Sb shares an edge with 1 Sb, and corners with 4 Li. That count leaves out K.", "No moments survive from a start with parallel spins.", "The band gap is indirect, from a point near k = (−0.2, 0.3, 0.47) to Γ. The least direct gap lies at the zone-boundary point k = (0, 0.5, 0). Here k is in the reciprocal axes of the conventional cell."], "on_the_method": {"known_error": "On compounds with a large volume per atom in our tests, it missed measured formation enthalpies by 0.06 eV per atom and volumes by 1.7% on average. Its competing phases and elements may have used any of our builds. Put on one zero, their energies agreed within 0.13 meV per atom in nine of ten, but about one magnetic run in fifty ended in another state."}}, "run_times": {"relaxation_and_ground_state": ["The learned potential PET-MAD, first guess at the structure, which DFT may not use (12 atoms): 15 s on 4 vCPUs (Intel Xeon).", "r²SCAN+rVV10 single point, 3 runs (12 atoms): from 4 s (32 k-points, spin-polarised) to 15 s (120 k-points) on 16 vCPUs, summing to 30 s.", "r²SCAN+rVV10 single point (12 atoms, 18 k-points): 13 s on 4 vCPUs (Intel Xeon).", "r²SCAN+rVV10 relaxation, 3 runs (12 atoms): from 6 s (18 k-points, 2 steps) to 20 s (32 k-points, 8 steps) on 16 vCPUs (Intel Xeon), summing to 35 s.", "r²SCAN+rVV10 single point with band energies, 3 runs (12 atoms, 32 k-points): from 3 s (bands at 30 k-points) to 16 s (bands at 134 k-points) on 16 vCPUs, summing to 23 s.", "r²SCAN+rVV10+SOC single point with band energies (12 atoms, 18 k-points, bands at 13 k-points): 4 s on 16 vCPUs (AMD EPYC).", "Together these used 26 vCPU-minutes."]}}